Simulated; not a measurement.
{"formula": "Ag2Mg3F8", "space_group": "C2/m", "property": "orbital make-up of the electronic states", "method": {"name": "r²SCAN, with Löwdin's projections of the states", "program": "our DFT code", "known_error": "In our tests on 61 crystals, our DFT code and VASP agreed within 0.05 eV on a centre and 1 point on a share nine times in ten, but another choice of orbitals often changes a share by 10 to 60% of itself, and typically moves a centre by 0.1 eV, or by 0.3 for an early metal's d and 0.7 for a metal's p."}, "notes": ["Our DFT code projects the states on free atoms' orbitals, made orthogonal by Löwdin's method, and our own script averages over energy, so counts and shares are approximate.", "A shell's centre is the mean energy of the middle 80% of its filled states, over all its element's atoms, and its marks are the means around their 10% and 90% points. Its count includes its share of the bonds, so a formally empty shell has one too.", "What a shell has below the lowest energy that is counted, as in the 2s bands of N, O and F, is left out, so its count can be short.", "Energies are from the valence-band top, and states are counted down to −12 eV. A shell may have gaps between its marks, so its centre is a mean and needn't be a level. Weight in a distant band can pull a mark far out, and the centre too.", "The shares of the highest filled and the lowest empty state are means over any states that are degenerate with them. Those within 0.3 eV can differ, since a flatter band nearby can outweigh that state.", "The remaining notes are on the crystal's structure and ground state.", "r²SCAN puts Cu's and Ag's filled d levels too high, so such a compound's gap is typically 1 to 2 eV too narrow, and can close."], "caution": "Some of these results are doubtful; see the notes after them.", "structure": {"cell": {"a": 11.486, "b": 6.135, "c": 5.23, "beta": 71.46}, "sites": [["Ag", "4i", 0.2755, 0, 1.1605], ["Mg", "2a", 0, 0, 0], ["Mg", "4h", 0, 0.2594, 0.5], ["F", "4i", 0.0916, 0, 0.6008], ["F", "4i", 0.3984, 0, 0.4462], ["F", "8j", 0.0969, 0.2212, 0.1163]], "relaxed_in": "r²SCAN", "starting_structure": "a calculated one from the Alexandria database"}, "values": {"filled_shells": {"Ag 4d": {"electrons_per_atom": 10.0, "centre_eV": -0.47, "lower_mark_eV": -2.0, "upper_mark_eV": -0.1}, "F 2p": {"electrons_per_atom": 5.8, "centre_eV": -3.91, "lower_mark_eV": -5.2, "upper_mark_eV": -2.7}}, "shares_within_0.3_eV_of_the_valence_band_top_percent": {"Ag 4d": 85, "F 2p": 14, "the rest": 1}, "shares_within_0.3_eV_of_the_conduction_band_bottom_percent": {"F 2p": 4, "the rest": 96}, "shares_of_the_highest_filled_state_percent": {"Ag 4d": 82, "F 2p": 17, "the rest": 1}, "shares_of_the_lowest_empty_state_percent": {"F 2p": 2, "the rest": 98}}, "ground_state": {"method": "r²SCAN", "program": "our DFT code", "energy_above_hull_meV_per_atom": 64, "magnetic_order": "none"}, "notes_on_the_results": {"notes": ["The rest of the states lies in shells that aren't named, such as most elements' outer s, or in no orbital, as between the atoms. At the conduction-band bottom it is so large that the named shells are a poor description. Most metals' empty p shells aren't projected on, so their neighbours' counts and shares take in part of that weight.", "The remaining notes are on the crystal's structure and ground state.", "The crystal's relaxation moved far from the starting structure."]}, "run_times": {"this_property": ["Our DFT code, r²SCAN single point with density of states (13 atoms, 5×5×5 k-mesh, 11×11×11 k-mesh for the density of states): 24 s on 16 vCPUs (AMD EPYC)."]}}